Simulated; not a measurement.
{"formula": "NbVPt2", "space_group": "Cmmm", "property": "magnetic ground state among collinear orders", "method": {"name": "r²SCAN", "program": "our DFT code", "known_error": "On metals of V to Ni other than oxides and halides in our tests, it told rightly whether a magnet has a net moment or is an antiferromagnet in 82 of 96, made strong magnets' net moments 14% too large on average, and gave moments to 13 of 22 that have no magnetic order. Its competing phases and elements may have used any of our builds. Put on one zero, their energies agreed within 0.13 meV per atom in nine of ten, but about one magnetic run in fifty ended in another state."}, "notes": ["The moments are spins alone, and a site's is that within a sphere whose radius is about 0.4 of its atom's shortest bond.", "The values with spin–orbit coupling rest on a further run, with no atom moved and the spins started along c. All the others leave it out.", "Plain r²SCAN's moments in the antiferromagnetic metals that we tested were about right where the measured ones are large, but 1 to 2 μB too high where those are about 2 μB or less. Plain r²SCAN also gives moments, small or large, to many metals that have no magnetic order."], "caution": "Some of these results are doubtful; see the notes after them.", "structure": {"cell": {"a": 5.551, "b": 8.028, "c": 2.755}, "sites": [["Nb", "2a", 0, 0, 0], ["V", "2b", 0.5, 0, 0], ["Pt", "4f", 0.25, 0.25, 0.5]], "relaxed_in": "r²SCAN", "starting_structure": "a calculated one from the Alexandria database"}, "values": {"magnetic_order": "antiferromagnetic", "kind_of_order_is_decided_in_this_method": true, "net_moment_μB_per_formula_unit": 0.0, "site_moments_μB": {"V": [1.54, -1.54]}, "with_spin_orbit": {"sizes_of_spin_moments_μB": {"V": 1.54}}, "without_it_on_the_same_k_points": {"sizes_of_spin_moments_μB": {"V": 1.55}}, "list_of_orders": [{"order": "the ground state's order (spins opposed in all of the V–V pairs at 2.75 Å and half at 4.87 Å)", "energy_meV_per_magnetic_atom": -54}, {"order": "spins opposed in all of the V–V pairs at 2.75 Å and 3/4 at 4.87 Å", "energy_meV_per_magnetic_atom": -54}, {"order": "spins opposed in all of the V–V pairs at 2.75 Å and all at 4.87 Å", "energy_meV_per_magnetic_atom": -50}, {"order": "spins opposed in all of the V–V pairs at 2.75 Å and none at 4.87 Å (1.0 μB on V)", "energy_meV_per_magnetic_atom": -23}, {"order": "parallel spins (0.3 μB on V)", "energy_meV_per_magnetic_atom": 0}]}, "ground_state": {"method": "r²SCAN", "program": "our DFT code", "energy_above_hull_meV_per_atom": 47}, "repeats": [{"of": "relaxation and ground state", "report": ["VASP relaxed NbVPt₂ again in r²SCAN, from our DFT code's structure and magnetic order, with VASP's own PAW files and energies of the elements. Our DFT code's values are in brackets.", "It has space group Cmmm, with a = 5.552 Å (5.551 Å), b = 8.029 Å (8.028 Å), c = 2.755 Å (2.755 Å).", "Formation energy: −0.650 eV per atom (−0.647).", "Volume: 15.35 Å³ per atom (15.35).", "Gap: 0.00 eV (0.00).", "Largest site moment: 1.55 μB (1.54).", "The repeat ended in the magnetic order that it was started in.", "VASP's own search ended in a state without moments. Started from the ground state's state, it keeps moments of up to 1.55 μB. On the ground state's k-mesh the state with moments is the lower, by 19.3 meV per atom. VASP's values are for the state with moments. VASP keeps the moments only when it's started from the ground state's state, which is then the lower. VASP didn't rank that order against other magnetic orders."], "run_times": {"this_calculation": ["VASP, r²SCAN single point, 3 runs (4 atoms, light settings): from 76 s (80 k-points, spin-polarised) to 8.4 min (540 k-points, spin-polarised) on 4 vCPUs (AMD EPYC), summing to 12 min.", "The learned potential PET-OMat, finite-difference Hessian to precondition DFT's relaxation, 5 runs: from 6 s (4 atoms) to 10 s (8 atoms) on 4 vCPUs (AMD EPYC), summing to 41 s.", "VASP, r²SCAN relaxation, 3 runs (4 atoms): from 4.4 min to 15 min (both of those: 324 k-points, spin-polarised, 3 steps) on 16 vCPUs (Intel Xeon), summing to 24 min.", "VASP, r²SCAN relaxation, 2 runs (8 atoms, 2,560 k-points): 50 min (3 steps) and 95 min (spin-polarised, 2 steps) on 32 vCPUs (AMD EPYC).", "VASP, r²SCAN single point with band energies (4 atoms, 686 k-points, bands at 328 k-points): 2.3 min on 16 vCPUs (Intel Xeon).", "VASP, r²SCAN single point with band energies (8 atoms, 2,560 k-points, bands at 273 k-points, spin-polarised): 72 min on 32 vCPUs (AMD EPYC).", "Together these used 124 vCPU-hours."]}}], "notes_on_the_results": {"notes": ["By their coarse meshes of k-points, the list's energies can be several meV off.", "Spins are opposed in all of the V–V pairs at 2.76 Å. The spins form alternating (111) layers, 2.4 Å apart.", "This is the lowest state found from ten collinear starts. The list's distances and energies, per V, are from rougher runs with fewer k-points, on the structure relaxed from parallel spins. With the two compared states relaxed and with the full k-points, this state lies 70 meV per V below the state without moments. The list leaves out further states, from −1.6 up."]}}